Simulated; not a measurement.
{"formula": "LaPdAl4", "space_group": "Cmcm", "property": "plasma frequency and Fermi velocity", "method": {"name": "r²SCAN", "program": "The DFT code and BoltzTraP2 26.3.1", "known_error": "In our tests on 28 metals, its plasma frequencies missed the measured ones by 13% in the median and were mostly too high, most of all in the magnets Fe and FeSn, at 1.7 and 2.6 times the measured."}, "notes": ["BoltzTraP2 interpolated the bands from 2746 irreducible k-points. The sums over the Fermi surface are at 300 K, without spin–orbit coupling. The plasma frequency is Drude's, unscreened. All electrons are taken to have one mean free path λ, which isn't calculated. Correlations that make electrons heavier are left out."], "structure": {"cell": {"a": 4.286, "b": 16.103, "c": 6.782}, "sites": [["La", "4c", 0, 0.386, 0.25], ["Pd", "4c", 0, 0.7241, 0.25], ["Al", "4a", 0, 0, 0], ["Al", "4c", 0, 0.5744, 0.25], ["Al", "8f", 0, 0.1865, 0.0542]], "relaxed_in": "r²SCAN", "starting_structure": "a calculated one from the Alexandria database"}, "values": {"plasma_frequency_eV": 4.13, "rms_fermi_velocity_1e5_m_per_s": 6.01, "resistivity_times_mean_free_path_1e-16_ohm_m2": 18.7, "lowest_plasma_frequency_eV": 3.14, "highest_plasma_frequency_eV": 4.88, "resistivity_times_mean_free_path_along_best_axis_1e-16_ohm_m2": 13.5, "resistivity_times_mean_free_path_along_worst_axis_1e-16_ohm_m2": 31.0}, "ground_state": {"method": "r²SCAN", "program": "dft", "energy_above_hull_meV_per_atom": 39, "magnetic_order": "none"}, "notes_on_the_results": {"notes": ["The plasma frequency is 4.88 eV along a, 4.18 along c and 3.14 along b, with a root mean square of 4.13. On their own k-mesh, these sums have 0.35 states per eV and atom at the Fermi level.", "The resistivity times λ is 13.5 × 10⁻¹⁶ Ω m² along a, 18.6 along c and 31.0 along b, with a harmonic mean of 18.7."]}, "run_times": {"this_property": ["r²SCAN single point with band energies, 10 runs (12 atoms, 200 k-points): from 8 s (bands at 80 k-points) to 31 s (bands at 1,373 k-points) on 16 vCPUs (AMD EPYC), summing to 2.7 min.", "BoltzTraP2, band interpolation and Boltzmann transport, 5 runs (12 atoms, 6 bands): from 4 s (80 irreducible k-points) to 44 s (2,746 irreducible k-points) on 4 vCPUs (AMD EPYC), summing to 68 s.", "Together these used 48 vCPU-minutes."]}}